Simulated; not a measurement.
{"material": "amorphous SiO₂/largely crystalline HfO₂ with an oxide layer of 75% Ce and 25% V", "family": "dipole layers between amorphous silica and largely crystalline hafnia", "design": {"dopant": "V", "codopant": "Ce", "share": 75}, "added_cations_1e14_per_cm2": {"Ce": 5.44, "V": 1.81}, "method": "Learned potentials made this structure. NEP89 quenched the two films, and PET-MAD relaxed them, and then, with every mass set to 25 u, melted the middle of the stack at 5000 K, held it at 3200 K for 4.5 ps, cooled it to 1400 K in 9 ps and then to 100 K, and relaxed it. r²SCAN at 500 eV (PAW, Γ point, dipole correction) then relaxed it for up to 12 steps, towards 0.12 eV/Å. Atoms tagged 0 stayed where the potentials put them, and those tagged 2 moved as one body. The undoped stacks' and crystalline oxides' values were calculated beforehand in the DFT code, with the same PAW files. A threshold shift is the vacuum step of a blank, which is the same stack with a layer of HfO₂, less this stack's.", "check_against_measurements": "This method missed its check: for six elements, differences between mean shifts were 0.32 V off, where 0.25 was allowed and predicting no change gives 0.44. That supports a large change's direction, and not its size. The other quantities are unchecked. No measured shift was compared for Ce. No measured shift was compared for V.", "limits": "There is no silicon channel, gate metal or fixed charge, and the layer was put at the interface by hand. The potentials have no explicit long-range electrostatics. PET-MAD's energies favour large dipoles more than r²SCAN's do, so it probably exaggerates differences between layers. The slab's free faces can set its gap. The melt's height is fixed by an assumed volume for each oxide, which the added thickness mostly repeats.", "note": "This is one small glass. Its step scatters from glass to glass by 0.6 to 1.2 V, depending on the layer, so only the mean of many is a prediction. A state's shares are as the DFT code divides it among the atoms, and another division would give other shares.", "zero_of_the_shifts": "The blank only adds HfO₂ to HfO₂, which should shift nothing, yet its vacuum step lies 0.26 ± 0.05 V from that of the stack with no layer, for an unknown cause. So the zero of these shifts is unsure by about that much, and those from the blank were mostly more negative than the measured ones.", "threshold_shift_of_all_cells_V": {"mean": -0.461, "standard_error": 0.061, "cells": 122, "mean_from_the_stack_with_no_layer": -0.198}, "r2SCAN": {"vacuum_step_hafnia_less_silica_eV": -1.043, "slab_gap_eV": 1.549, "highest_filled_state_shares": {"O": 0.94, "Si": 0.03, "Hf": 0.0, "Ce": 0.01, "V": 0.01}, "lowest_empty_state_shares": {"O": 0.04, "Si": 0.0, "Hf": 0.0, "Ce": 0.96, "V": 0.0}, "threshold_shift_V": 0.077, "largest_force_left_eV_per_angstrom": 0.39, "dopants": {"Ce": {"effective_coordination_number": 5.26, "oxygen_bond_angstrom": 2.244, "share_of_its_oxygens_on_Si": 0.43, "share_of_its_oxygens_on_Hf": 0.5}, "V": {"effective_coordination_number": 3.84, "oxygen_bond_angstrom": 1.705, "share_of_its_oxygens_on_Si": 0.5, "share_of_its_oxygens_on_Hf": 0.12}}, "Si_O_Si_bridges": 39, "oxygens_on_one_Si": 19, "O_O_bonds": 0}, "HSE06_on_that_structure": {"vacuum_step_hafnia_less_silica_eV": -1.046, "slab_gap_eV": 3.086}, "structure_from_the_learned_potentials": {"cell_angstrom": [10.5, 10.5, 29.0], "elements": "O Si Si Si O O O Si O O O O O O O Si O O Si Si O O Si O O Si O O Si O Si O Si O Si O O O Si O O O O O Si Si O O O Si O O O O Si O O Si O O O O O Si O Si O Si Si Si O O O O Hf O O O Hf Hf O Hf O Hf Hf O O Hf O O O O Hf O O O O Hf Hf O O O Hf O O Hf O O O O Hf O Hf Hf O O Hf Hf Hf O O O O O O O O O Hf O O Hf Hf Hf Hf O O O O Hf O O O O O O O O O O Ce O Ce O O O O O O V O O V Ce O Ce O Ce Ce", "tags": "0001010110010101001110110111000101111000000100001001010101111010110001011212121111122222121211121222222211212221121212112122121111212212112221111111111111111111111111111", "positions_angstrom": [[7.743, 0.365, 5.334], [9.655, 6.299, 7.953], [7.18, 1.645, 6.209], [8.301, 5.936, 10.528], [1.966, 5.513, 5.536], [2.441, 3.444, 9.423], [10.245, 7.582, 7.168], [1.733, 6.973, 15.083], [3.86, 9.35, 10.684], [6.762, 8.245, 5.14], [7.498, 1.3, 7.787], [1.203, 9.293, 11.018], [8.402, 5.485, 7.302], [9.756, 1.311, 14.841], [0.429, 5.288, 7.875], [0.378, 9.519, 12.404], [3.124, 0.401, 6.561], [3.268, 7.054, 7.299], [6.365, 8.524, 16.341], [1.529, 2.096, 9.613], [5.378, 4.404, 10.657], [9.973, 4.476, 5.583], [5.428, 5.982, 10.639], [8.219, 4.324, 10.51], [5.882, 6.712, 7.127], [2.058, 10.059, 15.16], [8.518, 6.44, 12.043], [7.51, 0.847, 13.482], [1.796, 0.036, 7.431], [5.55, 1.588, 6.01], [4.544, 6.226, 7.885], [5.243, 6.834, 12.017], [3.195, 3.532, 7.977], [9.356, 6.61, 9.494], [6.608, 10.038, 13.938], [6.863, 6.608, 10.097], [9.099, 6.305, 14.33], [1.057, 1.199, 8.325], [6.973, 10.341, 8.336], [4.412, 6.795, 5.0], [4.245, 4.676, 7.503], [9.366, 8.758, 5.149], [4.045, 2.17, 8.086], [0.606, 6.843, 16.259], [7.913, 9.271, 5.729], [8.308, 4.665, 5.905], [7.144, 5.593, 5.102], [2.264, 9.379, 8.476], [5.224, 10.221, 13.106], [2.872, 6.86, 5.721], [5.365, 10.351, 7.978], [4.452, 6.54, 9.462], [7.734, 9.245, 7.378], [9.765, 3.967, 16.308], [6.051, 6.814, 5.516], [2.38, 0.96, 10.456], [7.751, 3.126, 5.879], [9.098, 1.214, 13.407], [10.008, 8.212, 12.583], [7.724, 7.628, 16.562], [7.089, 10.031, 9.901], [1.903, 3.441, 6.965], [1.35, 0.394, 16.387], [0.908, 4.65, 6.442], [2.331, 8.471, 15.465], [9.997, 6.606, 12.962], [0.64, 10.018, 6.46], [0.274, 8.526, 5.968], [4.538, 0.976, 7.128], [2.437, 9.796, 10.097], [1.712, 7.989, 5.331], [9.831, 0.266, 12.321], [6.62, 9.963, 15.571], [2.233, 5.647, 22.178], [9.919, 2.183, 19.891], [10.206, 2.152, 21.972], [8.493, 9.19, 18.49], [2.234, 9.147, 22.181], [4.734, 2.137, 19.844], [4.682, 5.612, 19.868], [8.779, 0.525, 20.152], [10.491, 2.169, 16.484], [3.288, 2.077, 18.396], [3.7, 9.146, 23.578], [6.364, 0.403, 22.477], [7.479, 2.154, 22.179], [4.951, 5.652, 21.994], [6.364, 7.401, 22.477], [1.058, 6.727, 13.664], [4.994, 0.4, 23.951], [6.117, 7.546, 20.323], [7.81, 3.903, 23.995], [9.972, 9.138, 19.911], [6.038, 3.883, 20.227], [0.838, 3.832, 20.356], [7.476, 9.153, 22.182], [3.585, 0.344, 20.164], [3.699, 2.146, 23.579], [8.956, 2.151, 23.559], [10.248, 7.402, 23.926], [7.808, 0.404, 23.994], [10.205, 5.65, 21.971], [3.698, 5.646, 23.576], [4.951, 9.152, 21.995], [0.76, 5.437, 18.421], [2.135, 0.361, 18.647], [2.551, 7.396, 23.995], [5.449, 7.59, 15.411], [2.552, 3.896, 23.994], [4.995, 7.398, 23.952], [1.12, 0.396, 22.459], [8.659, 5.839, 18.224], [9.308, 5.866, 16.281], [1.119, 3.896, 22.457], [3.606, 7.409, 20.023], [2.551, 0.396, 23.999], [9.943, 5.57, 19.894], [8.956, 5.65, 23.559], [2.158, 3.85, 18.662], [6.015, 8.987, 17.936], [10.25, 3.898, 23.927], [8.825, 1.755, 17.795], [10.247, 0.401, 23.927], [4.995, 3.9, 23.953], [1.918, 3.444, 16.468], [4.952, 2.153, 21.996], [6.127, 0.279, 20.212], [0.766, 9.201, 18.402], [4.668, 9.134, 19.808], [0.824, 7.382, 20.294], [2.234, 2.145, 22.181], [7.436, 7.411, 18.748], [1.119, 7.397, 22.457], [8.955, 9.151, 23.559], [7.468, 0.421, 18.631], [7.478, 5.652, 22.18], [6.122, 2.001, 18.283], [8.797, 3.822, 19.742], [7.809, 7.401, 23.993], [6.364, 3.902, 22.477], [10.204, 9.151, 21.972], [4.981, 1.964, 11.753], [0.859, 0.396, 20.316], [8.847, 7.352, 20.197], [3.299, 5.539, 18.299], [3.338, 9.26, 18.211], [0.213, 2.701, 10.346], [7.121, 8.652, 13.246], [1.358, 9.995, 13.637], [3.583, 3.299, 14.131], [7.116, 3.972, 17.924], [1.263, 2.788, 12.756], [2.048, 7.375, 18.337], [3.365, 0.445, 14.824], [4.656, 3.986, 16.471], [0.782, 2.132, 18.395], [3.556, 3.868, 20.15], [9.051, 2.709, 12.686], [6.517, 4.413, 13.236], [0.024, 3.44, 11.939], [0.048, 5.142, 12.136], [2.92, 5.888, 15.33], [3.302, 4.132, 15.585], [6.762, 3.119, 11.665], [6.058, 5.838, 18.396], [5.839, 8.905, 11.33], [7.36, 5.02, 15.976], [6.715, 6.27, 14.16], [3.481, 1.414, 12.961]]}, "structure_after_r2SCAN": {"cell_angstrom": [10.5, 10.5, 29.0], "elements": "O Si Si Si O O O Si O O O O O O O Si O O Si Si O O Si O O Si O O Si O Si O Si O Si O O O Si O O O O O Si Si O O O Si O O O O Si O O Si O O O O O Si O Si O Si Si Si O O O O Hf O O O Hf Hf O Hf O Hf Hf O O Hf O O O O Hf O O O O Hf Hf O O O Hf O O Hf O O O O Hf O Hf Hf O O Hf Hf Hf O O O O O O O O O Hf O O Hf Hf Hf Hf O O O O Hf O O O O O O O O O O Ce O Ce O O O O O O V O O V Ce O Ce O Ce Ce", "tags": "0001010110010101001110110111000101111000000100001001010101111010110001011212121111122222121211121222222211212221121212112122121111212212112221111111111111111111111111111", "positions_angstrom": [[7.743, 0.365, 5.334], [9.655, 6.299, 7.953], [7.18, 1.645, 6.209], [8.421, 5.858, 10.637], [1.966, 5.513, 5.536], [2.439, 3.406, 9.43], [10.245, 7.582, 7.168], [2.251, 6.645, 14.829], [3.932, 9.35, 10.662], [6.762, 8.245, 5.14], [7.498, 1.3, 7.787], [1.297, 9.077, 10.946], [8.402, 5.485, 7.302], [9.732, 0.601, 14.734], [0.429, 5.288, 7.875], [0.559, 9.339, 12.362], [3.124, 0.401, 6.561], [3.268, 7.054, 7.299], [6.442, 8.326, 16.259], [1.564, 2.035, 9.625], [5.384, 4.314, 10.744], [9.973, 4.476, 5.583], [5.419, 5.89, 10.718], [8.287, 4.254, 10.571], [5.882, 6.712, 7.127], [2.352, 9.781, 14.96], [8.858, 6.328, 12.117], [7.545, 0.598, 13.322], [1.796, 0.036, 7.431], [5.55, 1.588, 6.01], [4.544, 6.226, 7.885], [5.061, 6.829, 11.977], [3.195, 3.532, 7.977], [9.347, 6.574, 9.504], [6.706, 9.793, 13.894], [6.931, 6.515, 10.379], [9.608, 5.989, 14.442], [1.057, 1.199, 8.325], [6.973, 10.341, 8.336], [4.412, 6.795, 5.0], [4.245, 4.676, 7.503], [9.366, 8.758, 5.149], [4.045, 2.17, 8.086], [1.222, 6.373, 16.074], [7.913, 9.271, 5.729], [8.308, 4.665, 5.905], [7.144, 5.593, 5.102], [2.264, 9.379, 8.476], [5.302, 9.946, 13.099], [2.872, 6.86, 5.721], [5.365, 10.351, 7.978], [4.572, 6.493, 9.458], [7.734, 9.245, 7.378], [10.456, 3.28, 15.797], [6.051, 6.814, 5.516], [2.4, 0.873, 10.442], [7.751, 3.126, 5.879], [9.148, 0.858, 13.29], [10.337, 8.035, 12.863], [7.768, 7.365, 16.381], [7.122, 9.96, 9.882], [1.903, 3.441, 6.965], [1.537, -0.052, 16.215], [0.908, 4.65, 6.442], [2.691, 8.203, 15.134], [10.353, 6.375, 13.019], [0.64, 10.018, 6.46], [0.274, 8.526, 5.968], [4.538, 0.976, 7.128], [2.495, 9.721, 10.075], [1.712, 7.989, 5.331], [9.942, 0.011, 12.166], [6.728, 9.782, 15.528], [2.473, 5.221, 21.994], [10.176, 1.782, 19.718], [10.446, 1.725, 21.788], [8.718, 8.795, 18.309], [2.474, 8.721, 21.997], [4.963, 1.726, 19.687], [4.916, 5.209, 19.702], [9.022, 0.123, 19.969], [10.534, 1.425, 16.333], [3.531, 1.644, 18.219], [3.94, 8.72, 23.395], [6.604, -0.023, 22.293], [7.719, 1.728, 21.995], [5.191, 5.226, 21.811], [6.604, 6.975, 22.293], [1.502, 6.396, 13.445], [5.234, -0.026, 23.767], [6.369, 7.14, 20.133], [8.05, 3.477, 23.812], [10.185, 8.728, 19.727], [6.264, 3.488, 20.037], [1.081, 3.437, 20.149], [7.716, 8.726, 21.998], [3.805, -0.071, 20.01], [3.939, 1.719, 23.395], [9.196, 1.725, 23.376], [10.489, 6.975, 23.742], [8.048, -0.022, 23.81], [10.445, 5.224, 21.788], [3.938, 5.22, 23.393], [5.191, 8.725, 21.812], [0.882, 4.882, 18.056], [2.38, -0.053, 18.502], [2.791, 6.969, 23.811], [5.547, 7.41, 15.319], [2.792, 3.47, 23.811], [5.235, 6.971, 23.768], [1.36, -0.03, 22.276], [8.979, 5.493, 17.979], [10.054, 5.114, 16.254], [1.36, 3.47, 22.273], [3.842, 7.003, 19.871], [2.791, -0.03, 23.816], [10.181, 5.147, 19.69], [9.196, 5.224, 23.375], [2.432, 3.413, 18.43], [6.207, 8.731, 17.867], [10.49, 3.472, 23.744], [8.977, 1.325, 17.609], [10.487, -0.025, 23.743], [5.235, 3.474, 23.769], [2.652, 3.257, 16.3], [5.192, 1.727, 21.812], [6.353, -0.118, 20.097], [0.988, 8.795, 18.234], [4.896, 8.72, 19.671], [1.068, 6.89, 20.058], [2.474, 1.719, 21.997], [7.69, 7.004, 18.53], [1.359, 6.971, 22.273], [9.195, 8.724, 23.375], [7.638, 0.003, 18.514], [7.718, 5.225, 21.996], [6.341, 1.59, 18.146], [9.04, 3.407, 19.513], [8.05, 6.975, 23.81], [6.604, 3.476, 22.294], [10.445, 8.725, 21.788], [5.251, 1.67, 11.593], [1.09, 0.004, 20.133], [9.079, 6.932, 20.005], [3.531, 5.142, 18.146], [3.568, 8.849, 18.046], [0.264, 2.548, 10.443], [7.273, 8.432, 13.23], [1.649, 9.925, 13.454], [4.126, 3.003, 13.936], [7.298, 3.589, 17.724], [1.475, 2.5, 12.822], [2.313, 6.986, 18.159], [3.587, 0.296, 14.77], [5.334, 3.766, 16.261], [1.013, 1.728, 18.15], [3.788, 3.451, 19.959], [9.194, 2.433, 12.79], [6.764, 4.472, 13.208], [0.187, 3.16, 12.077], [0.218, 4.838, 12.2], [3.495, 5.604, 15.001], [3.916, 3.896, 15.385], [6.842, 3.03, 11.699], [6.299, 5.46, 18.22], [5.898, 8.742, 11.291], [8.004, 4.538, 15.886], [7.204, 6.112, 14.376], [3.699, 1.166, 12.836]]}, "run_times": ["melt and quench of 2 cells with the learned potential PET-MAD, 64 runs (169 atoms): 2,076 to 7,426 s each on 4 vCPUs (AMD EPYC, Intel Xeon).", "r²SCAN relaxation, 126 runs (169 atoms): 527 to 4,284 s each on 16 vCPUs (AMD EPYC, Intel Xeon).", "HSE06 single point, 4 runs (169 atoms): 1,064 to 1,341 s each on 16 vCPUs (AMD EPYC, Intel Xeon).", "r²SCAN relaxation, with no result as it passed its time limit: 21,604 s on 16 vCPUs (Intel Xeon)."]}